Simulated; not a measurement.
{"property": "binding energies and charge levels of a defect pair", "host": "germanium", "formula": "Ge", "space_group": "Fd-3m", "defect": "S on a site of Ge next to a vacancy of Ge", "symbol": "S_Ge–v_Ge", "method": "The defects' values and the gaps are calculated by DFT, and not measured. The main ones are the hybrid HSE06's, with r²SCAN's beside them where those were obtained. The program is the DFT code, a plane-wave PAW code, at 420 eV, with one mean-value k-point in each supercell. In every functional the cell is held at r²SCAN's lattice, and the host's sites and the distances between them are r²SCAN's. At each charge r²SCAN relaxed many starts in the small cell (sites, bonds made or broken, spins and random moves), and the best of those in the main cell. HSE06 then relaxed the best few at the charges that might be stable, with further starts where a carrier might settle on one atom. In the main cell the lowest states' energies add r²SCAN's change from that k-point to a 2×2×2 mesh. Charged cells have Kumagai and Oba's correction (Phys. Rev. B 89, 195205), by our own code, with the static permittivity. Band edges are the perfect crystal's in the same functional, a hybrid's from a coarse mesh plus r²SCAN's change to a fine one, and they aren't shifted to the measured gap. As a check of the size, r²SCAN's lowest structures were relaxed again in the large cell. There is no spin–orbit coupling, dispersion term or vibrational energy. Each run's spin is collinear and fixed. Open shells with no net spin were tried only on dangling bonds in a covalent crystal, or where some moments had turned over by themselves. Holes on separate anions were mostly tried only with parallel spins, so their net spin is undecided.", "known_error": "Against 60 measured levels of pairs, most of them in Si and none a deep one in an oxide, this method's HSE06 missed by 0.09 eV on average and by at most 0.42, so close levels or spins may be in the wrong order, and 14 of the 60 came out metastable or at or beyond a band's edge. Against 18 measured binding energies HSE06 missed by 0.21 eV on average and by at most 0.74, nearly always binding too strongly. Other functionals' values weren't checked against measurements. Levels in wide-gap oxides and nitrides are probably less sure, since they move with the share of exact exchange. The large cell moved about 95% of r²SCAN's levels and bindings by 0.09 eV or less, though it tends to move a layered host's further. Searching 61 defects again, with three times the random moves, found a lower state in HSE06 for 5 of them, by 0.2 to 0.5 eV, and at 7 of 183 stable charges.", "definitions": "The two parts are nearest neighbours of their kinds of site, and an interstitial lies beside its partner or on an atom beside it. A binding energy is the separate parts' energy less the pair's, so it's positive where they attract. At a fixed charge the parts share it in the cheapest way that their counted states allow, which may leave a hole (h⁺) or an electron (e⁻) to the crystal. At a given Fermi level each has its own stable charge, and electrons come and go at that level. A neutral defect is the lowest of its neutral state and its charged ones with their carriers given to the crystal, at the band's edge or self-trapped. Each charge has the lowest sites, shape and spin that were found for it, so a level may join states on unlike sites. Levels are thermodynamic. Stable charges, structures and unlabelled values are HSE06's. A level at or just beyond an edge is of a localised state, and may lie inside the real gap, above all where HSE06's is too narrow. Another functional's values are for the same charges, from its own valence band, and may lie outside its own gap. They're left out where no such state was obtained in it, or its lowest isn't counted. A state isn't counted if a carrier has over 30% of its weight spread on the far half of the atoms, so shallow, hydrogen-like levels are missing, and such a donor or acceptor shows as charged across the gap. Nor is one in which the host breaks down at an extreme charge, by joining its anions with more holes than the parts bring or by further atoms leaving their sites, though most that have a milder charge's shape do count, as do most pairs with v_O at +2. Such states weren't searched in full. A state's energy is its cell's less the perfect cell's, with its electrons exchanged at the valence band's top and no reservoir for its atoms. Its nearest atoms are in Å from its middle. An atom's moment is the spin in its share of the cell, which can be a neighbour's dangling bond's. A small v is a vacancy.", "notes_with_values_in_HSE06_unless_they_name_another_method": ["Some of these results are doubtful; see the notes after them."], "band_gap_eV": {"HSE06": 0.75, "r2SCAN": 0.35}, "binding_energies": {"at_fixed_charge": [{"reaction": "S_Ge(+2) + v_Ge(-1) → S_Ge–v_Ge(+1)", "binding_eV": {"HSE06": 1.97}}, {"reaction": "S_Ge(+1) + v_Ge(-1) → S_Ge–v_Ge(0)", "binding_eV": {"HSE06": 2.25, "r2SCAN": 2.03, "r2SCAN_in_the_large_cell": 2.13}}, {"reaction": "S_Ge(+1) + v_Ge(-2) → S_Ge–v_Ge(-1)", "binding_eV": {"HSE06": 2.31, "r2SCAN": 2.14, "r2SCAN_in_the_large_cell": 2.22}}, {"reaction": "S_Ge(0) + v_Ge(-2) → S_Ge–v_Ge(-2)", "binding_eV": {"HSE06": 2.29, "r2SCAN": 2.07, "r2SCAN_in_the_large_cell": 2.29}}], "by_fermi_level_in_HSE06": [{"fermi_level": "the valence band's top", "reaction": "S_Ge(+2) + v_Ge(0) + e⁻ → S_Ge–v_Ge(+1)", "binding_eV": {"HSE06": 1.8}}, {"fermi_level": "mid-gap", "reaction": "S_Ge(+1) + v_Ge(-2) → S_Ge–v_Ge(-1)", "binding_eV": {"HSE06": 2.31}}, {"fermi_level": "the conduction band's bottom", "reaction": "S_Ge(0) + v_Ge(-4) → S_Ge–v_Ge(-2) + 2 e⁻", "binding_eV": {"HSE06": 2.09}}], "between_neutral_defects_in_HSE06": {"binding_eV": {"HSE06": 2.53}, "with_their_carriers_in_the_crystal": []}}, "stable_charges_in_HSE06": [1, 0, -1, -2], "charge_transition_levels": [{"transition": "(+1/0)", "above_valence_band_eV": {"HSE06": 0.02}, "below_conduction_band_in_HSE06_eV": 0.73}, {"transition": "(0/-1)", "above_valence_band_eV": {"HSE06": 0.27, "r2SCAN": 0.14, "r2SCAN_in_the_large_cell": 0.15}, "below_conduction_band_in_HSE06_eV": 0.48}, {"transition": "(-1/-2)", "above_valence_band_eV": {"HSE06": 0.47, "r2SCAN": 0.34, "r2SCAN_in_the_large_cell": 0.33}, "below_conduction_band_in_HSE06_eV": 0.28}], "parts_alone": {"S_Ge": {"stable_charges_in_HSE06": [2, 1, 0], "charge_transition_levels": [{"transition": "(+2/+1)", "above_valence_band_eV": {"HSE06": 0.29, "r2SCAN": 0.04, "r2SCAN_in_the_large_cell": 0.1}, "below_conduction_band_in_HSE06_eV": 0.46}, {"transition": "(+1/0)", "above_valence_band_eV": {"HSE06": 0.45, "r2SCAN": 0.27, "r2SCAN_in_the_large_cell": 0.4}, "below_conduction_band_in_HSE06_eV": 0.3}]}, "v_Ge": {"stable_charges_in_HSE06": [0, -1, -2, -3, -4], "charge_transition_levels": [{"transition": "(0/-1)", "above_valence_band_eV": {"HSE06": 0.17, "r2SCAN": 0.11, "r2SCAN_in_the_large_cell": 0.1}, "below_conduction_band_in_HSE06_eV": 0.58}, {"transition": "(-1/-2)", "above_valence_band_eV": {"HSE06": 0.33, "r2SCAN": 0.24, "r2SCAN_in_the_large_cell": 0.24}, "below_conduction_band_in_HSE06_eV": 0.42}, {"transition": "(-2/-3)", "above_valence_band_eV": {"HSE06": 0.58, "r2SCAN": 0.46, "r2SCAN_in_the_large_cell": 0.39}, "below_conduction_band_in_HSE06_eV": 0.17}, {"transition": "(-3/-4)", "above_valence_band_eV": {"HSE06": 0.71, "r2SCAN": 0.59, "r2SCAN_in_the_large_cell": 0.55}, "below_conduction_band_in_HSE06_eV": 0.04}], "levels_at_or_just_beyond_an_edge_in_HSE06": [{"transition": "(+1/0)", "above_valence_band_eV": {"HSE06": -0.02, "r2SCAN": -0.18, "r2SCAN_in_the_large_cell": -0.07}, "below_conduction_band_in_HSE06_eV": 0.77}]}}, "states": [{"method": "HSE06, with r²SCAN's change to the finer mesh in its energy", "charge": 2, "stable_for_fermi_levels_eV": null, "net_spin_μB": 0, "structure": "One S lies on a 4-fold site of Ge, with 3 Ge at 2.41 to 2.42 Å. A 4-fold site of Ge is empty, 2.58 Å from the S.", "energy_eV": {"HSE06": 7691.796}, "of_which_Kumagai_Oba_correction_eV": 0.048}, {"method": "HSE06, with r²SCAN's change to the finer mesh in its energy", "charge": 1, "stable_for_fermi_levels_eV": [0.0, 0.02], "net_spin_μB": 1, "structure": "One S lies on a 4-fold site of Ge, with 3 Ge at 2.41 to 2.42 Å. A 4-fold site of Ge is empty, 2.59 Å from the S. Its largest moments, in μB, are 0.33 on Ge.", "energy_eV": {"HSE06": 7691.621}, "of_which_Kumagai_Oba_correction_eV": -0.026, "nearest_atoms": ["S -0.75 -0.75 0.75", "Ge 2.10 -0.36 -1.92", "Ge 2.10 1.93 0.36", "Ge -0.49 2.07 -2.06", "Ge -2.13 0.68 2.11", "Ge -2.13 -2.12 -0.68", "Ge 0.69 -2.12 2.12"]}, {"method": "HSE06, with r²SCAN's change to the finer mesh in its energy", "charge": 0, "stable_for_fermi_levels_eV": [0.02, 0.27], "net_spin_μB": 0, "structure": "One S lies on a 4-fold site of Ge, with 3 Ge at 2.41 Å. A 4-fold site of Ge is empty, 2.61 Å from the S.", "energy_eV": {"HSE06": 7691.64}, "of_which_Kumagai_Oba_correction_eV": 0, "nearest_atoms": ["S -0.75 0.76 0.75", "Ge 1.94 0.38 -1.95", "Ge -0.29 -2.13 -1.86", "Ge 1.86 -2.13 0.30", "Ge -2.10 2.14 -0.70", "Ge 0.70 2.14 2.10", "Ge -2.11 -0.70 2.11"], "next_state_found": {"method": "HSE06, with r²SCAN's change to the finer mesh in its energy", "higher_by_eV": {"HSE06": 0.03}, "net_spin_μB": 2, "structure": "One S lies on a 4-fold site of Ge, with 3 Ge at 2.41 Å. A 4-fold site of Ge is empty, 2.61 Å from the S. Its largest moments, in μB, are 0.29 on Ge, 0.29 on Ge and 0.20 on Ge."}}, {"method": "HSE06, with r²SCAN's change to the finer mesh in its energy", "charge": -1, "stable_for_fermi_levels_eV": [0.27, 0.47], "net_spin_μB": 1, "structure": "One S lies on a 4-fold site of Ge, with 3 Ge at 2.41 Å. A 4-fold site of Ge is empty, 2.61 Å from the S. Its largest moments, in μB, are 0.18 on Ge and 0.17 on Ge.", "energy_eV": {"HSE06": 7691.91}, "of_which_Kumagai_Oba_correction_eV": 0.138, "nearest_atoms": ["S -0.75 0.75 0.75", "Ge 1.91 0.35 -1.92", "Ge 1.91 -2.01 0.34", "Ge -0.34 -2.01 -1.92", "Ge -2.10 2.12 -0.71", "Ge 0.71 2.12 2.10", "Ge -2.11 -0.71 2.11"]}, {"method": "HSE06, with r²SCAN's change to the finer mesh in its energy", "charge": -2, "stable_for_fermi_levels_eV": [0.47, 0.75], "net_spin_μB": 0, "structure": "One S lies on a 4-fold site of Ge, with 3 Ge at 2.41 Å. A 4-fold site of Ge is empty, 2.61 Å from the S.", "energy_eV": {"HSE06": 7692.38}, "of_which_Kumagai_Oba_correction_eV": 0.389, "nearest_atoms": ["S 0.76 -0.75 0.75", "Ge 0.30 1.88 -1.88", "Ge -1.89 1.94 0.35", "Ge -1.89 -0.35 -1.94", "Ge 2.10 -2.10 -0.72", "Ge 2.10 0.72 2.10", "Ge -0.72 -2.10 2.10"]}], "search": {"charges_tried": [-4, -3, -2, -1, 0, 1, 2, 3, 4], "r2SCAN_relaxations_in_the_small_cell": 444, "r2SCAN_relaxations_in_the_main_cell": 71, "HSE06_relaxations": 6}, "host_crystal": {"lattice": "relaxed in r²SCAN", "primitive_cell_Å": ["0.0000 2.8377 -2.8377", "-2.8373 -2.8377 0.0000", "0.0000 2.8377 2.8377"], "atoms_Å": ["Ge -2.1280 0.7094 -2.1283", "Ge -0.7093 2.1283 2.1283"], "static_permittivity_in_r2SCAN_xx_yy_zz": [17.6, 17.6, 17.6], "supercells": {"small": {"atoms": 64, "nearest_image_Å": 11.3}, "main": {"atoms": 216, "nearest_image_Å": 17.0, "matrix": [[3, 6, 3], [3, 0, 3], [3, 0, -3]], "k_point": [0.23, -0.23, -0.25]}, "large": {"atoms": 440, "nearest_image_Å": 23.7}}}, "notes_on_the_results": {"notes_with_values_in_HSE06_unless_they_name_another_method": ["S_Ge–v_Ge(0) has another spin within 0.1 eV, so its spin is undecided.", "v_Ge(0) has another spin within 0.1 eV, so its spin is undecided.", "v_Ge(-1) has another spin within 0.1 eV, so its spin is undecided.", "v_Ge(-2) has another spin within 0.1 eV, so its spin is undecided."]}, "run_times": ["search of many r²SCAN relaxations, four at a time, in the small cell, 14 runs (63 to 64 atoms): 909 to 3,182 s each on 16 vCPUs (AMD EPYC, Intel Xeon).", "r²SCAN relaxation, in the main cell: 79 s on 32 vCPUs (AMD EPYC).", "r²SCAN relaxation, in the main cell, 74 runs: 6 to 26 s each on one H100.", "HSE06 band edges, in the primitive cell (2 atoms): 10 s on 32 vCPUs (AMD EPYC).", "r²SCAN band edges, in the primitive cell, 2 runs (2 atoms): 6 to 20 s each on 32 vCPUs (AMD EPYC).", "HSE06 relaxation, in the main cell, 7 runs: 16 to 74 s each on one H100.", "r²SCAN single point, in the main cell on 2×2×2 k-points: 239 s on 32 vCPUs (AMD EPYC).", "r²SCAN single point, in the main cell on 2×2×2 k-points, 14 runs: 11 to 22 s each on one H100.", "r²SCAN single point, in the main cell, 6 runs: 5 to 8 s each on one H100.", "r²SCAN relaxation, in the large cell, 6 runs: 14 to 72 s each on one H100."]}